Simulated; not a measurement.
{"formula": "ZrTi3Ru4", "space_group": "Pmmm", "property": "orbital make-up of the electronic states", "method": {"name": "r²SCAN, with Löwdin's projections of the states", "program": "our DFT code", "known_error": "In our tests on 61 crystals, our DFT code and VASP agreed within 0.05 eV on a centre and 1 point on a share nine times in ten, but another choice of orbitals often changes a share by 10 to 60% of itself, and typically moves a centre by 0.1 eV, or by 0.3 for an early metal's d and 0.7 for a metal's p."}, "notes": ["Our DFT code projects the states on free atoms' orbitals, made orthogonal by Löwdin's method, and our own script averages over energy, so counts and shares are approximate.", "A shell's centre is the mean energy of the middle 80% of its filled states, over all its element's atoms, and its marks are the means around their 10% and 90% points. Its count includes its share of the bonds, so a formally empty shell has one too.", "Energies are from the Fermi level, and states are counted down to −12 eV, or −17 for Zr 4d and Ti 3d. A shell may have gaps between its marks, so its centre is a mean and needn't be a level. Weight in a distant band can pull a mark far out, and the centre too.", "Densities of states are of both spins, and are converged to about 5%, except beside narrow peaks and in dips. Those at the Fermi level are averaged over about 0.1 eV, so beside a steep edge they take in its tail.", "The rest of the states lies in shells that aren't named, such as most elements' outer s, or in no orbital, as between the atoms. Most metals' empty p shells aren't projected on, so their neighbours' counts and shares take in part of that weight."], "values": {"filled_shells": {"Zr 4d": {"electrons_per_atom": 3.0, "centre_eV": -3.17, "lower_mark_eV": -4.7, "upper_mark_eV": -1.2}, "Ti 3d": {"electrons_per_atom": 2.7, "centre_eV": -2.68, "lower_mark_eV": -4.4, "upper_mark_eV": -0.9}, "Ru 4d": {"electrons_per_atom": 7.4, "centre_eV": -2.97, "lower_mark_eV": -4.5, "upper_mark_eV": -1.5}}, "states_at_the_fermi_level_per_eV_per_atom": 0.25, "mean_states_per_eV_per_atom_in_ranges_from_the_fermi_level": {"−1.5 to 0 eV": 0.52, "−0.3 to 0 eV": 0.25, "0 to 0.3 eV": 0.25, "0 to 1.5 eV": 1.27}, "shares_at_the_fermi_level_percent": {"Ti 3d": 43, "Ru 4d": 26, "Zr 4d": 10, "the rest": 21}, "states_at_the_fermi_level_per_eV_per_atom_of_its_element": {"Zr 4d": 0.19, "Ti 3d": 0.28, "Ru 4d": 0.13}}, "structure": {"cell": {"a": 3.12, "b": 4.413, "c": 8.811}, "sites": [["Zr", "1a", 0, 0, 0], ["Ti", "1c", 0, 0, 0.5], ["Ti", "2r", 0, 0.5, 0.2569], ["Ru", "1f", 0.5, 0.5, 0], ["Ru", "1h", 0.5, 0.5, 0.5], ["Ru", "2s", 0.5, 0, 0.2596]], "relaxed_in": "r²SCAN", "starting_structure": "a calculated one from the Alexandria database"}, "ground_state": {"method": "r²SCAN", "program": "our DFT code", "energy_above_hull_meV_per_atom": 36, "magnetic_order": "none"}, "notes_on_the_results": {"notes": ["Within 1.5 eV of the Fermi level the density of states, per eV and atom and averaged over about 0.1 eV, is highest (2.26) at +0.95 eV. Within 1.5 eV of the Fermi level it is lowest (0.25) at the Fermi level."]}, "run_times": {"this_property": ["Our DFT code, r²SCAN single point with density of states (8 atoms, 352 k-points, 2,520-point k-mesh for the density of states): 23 s on 16 vCPUs (AMD EPYC)."]}}